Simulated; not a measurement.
{"formula": "ThSe2", "space_group": "Pnma", "property": "surface energy and band edges", "of": {"face": "(1 0 0)", "termination": "Se, with Se at 1.29 Å beneath it as cut"}, "method": {"name": "r²SCAN+rVV10 on a slab, with HSE06 for the band edges that are marked so", "program": "dft", "known_error": "In our tests on ten faces, ionisation energies were on average 0.4 eV off in HSE06 and 0.8 in r²SCAN, and up to 1.1 and 1.7 too low (MgO), and seven faces' affinities 0.3 and 0.4 eV off on average, and up to 0.9 and 1.2; the surface energy is untested."}, "notes": ["The cut isn't flat, but goes round some atoms.", "The cut breaks 19.9 Th–Se (2.99 to 3.39 Å) bonds per nm², for the two new faces together.", "The slab is bare and stoichiometric. A learned potential (PET-OMat) chose its cut and starting positions, from which r²SCAN+rVV10 relaxed it, with its middle held. A reconstruction may have been missed.", "The remaining notes are on the crystal's structure and ground state.", "With spin–orbit coupling a gap in r²SCAN+rVV10 is usually too narrow, so it needn't be nearer the real one than the gap without."], "caution": "The crystal's structure or ground state is in some doubt; see the notes after the results.", "values": {"surface_energy_J_per_m2": 0.75, "ionisation_energy_eV": 6.27, "electron_affinity_eV": 5.35, "ionisation_energy_hse06_eV": 6.5, "electron_affinity_hse06_eV": 5.27, "gap_at_face_eV": 0.92, "tensile_surface_stress_averaged_over_directions_N_per_m": 1.5, "outer_atoms_move_out_from_slab_middle_A": {"Se": -0.25}}, "structure": {"cell": {"a": 7.599, "b": 4.428, "c": 9.077}, "sites": [["Th", "4c", 0.2518, 0.25, 0.1213], ["Se", "4c", 0.0289, 0.25, 0.8357], ["Se", "4c", 0.1405, 0.25, 0.4298]], "relaxed_in": "r²SCAN+rVV10", "starting_structure": "a measured one from the Crystallography Open Database", "slab": {"atoms": 36, "thickness_A": 22.8, "surface_cell": {"a": 4.43, "b": 9.08, "gamma": 90.0}}}, "ground_state": {"method": "r²SCAN+rVV10", "program": "dft", "energy_above_hull_meV_per_atom": 0, "magnetic_order": "none"}, "notes_on_the_results": {"notes": ["The values leave out spin–orbit coupling, which takes the crystal's gap from 0.92 to 0.76 eV, and can move both band edges.", "The remaining notes are on the crystal's structure and ground state.", "At its size, the gap in r²SCAN+rVV10 is typically 20 to 40% too narrow, by our tests, and can be under half the real one."]}, "run_times": {"this_property": ["The learned potential PET-OMat, first guess at the structure, which DFT may not use (12 atoms): 11 s on 4 vCPUs (AMD EPYC).", "The learned potential PET-OMat, screening and relaxations of candidate slabs, 3 runs (at most 128 atoms): from 34 s (1 face) to 3.0 min (13 faces) on 16 vCPUs, summing to 4.4 min.", "r²SCAN+rVV10 relaxation in a fixed cell, 6 runs (cell with vacuum): from 19 s (24 atoms, 15 k-points, 6 steps) to 45 s (60 atoms, 9 k-points, 5 steps) on 16 vCPUs, summing to 3.6 min.", "r²SCAN+rVV10 single point, 7 runs (cell with vacuum): from 14 s (24 atoms, 28 k-points) to 33 s (60 atoms, 12 k-points) on 16 vCPUs, summing to 2.8 min.", "r²SCAN+rVV10 single point, 5 runs: from 21 s (12 atoms, 112 k-points) to 51 s (24 atoms, 12 k-points, cell with vacuum) on 4 vCPUs (Intel Xeon), summing to 2.7 min.", "r²SCAN+rVV10 single point with band energies, 3 runs (cell with vacuum): from 36 s (36 atoms, 28 k-points, bands at 21 k-points) to 71 s (60 atoms, 12 k-points, bands at 14 k-points) on 16 vCPUs (AMD EPYC), summing to 2.7 min.", "r²SCAN+rVV10 single point with band energies, 2 runs (12 atoms, bands at 1 k-point): 14 s (54 k-points) and 17 s (72 k-points) on 4 vCPUs (Intel Xeon).", "HSE06 single point, 4 runs: from 23 s (12 atoms, 54 k-points) to 1.8 min (36 atoms, 6 k-points, cell with vacuum) on 16 vCPUs (AMD EPYC), summing to 3.9 min.", "Together these used 4.9 vCPU-hours.", "These runs were for 3 cuts of its faces together."]}}